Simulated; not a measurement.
{"formula": "Mg3ZnO4", "space_group": "Cmmm", "property": "Seebeck coefficient against doping and temperature", "of": {"carriers": "holes"}, "method": {"name": "Boltzmann equation at a constant relaxation time, on r²SCAN's bands with spin–orbit coupling", "program": "The DFT code and BoltzTraP2 26.3.1"}, "notes": ["BoltzTraP2 interpolated the bands from 606 k-points that symmetry leaves distinct, and misses further points near the edges by about 1 meV.", "Each mass is that of one parabolic band with as many holes and the same conductivity or Seebeck coefficient.", "The values without an axis are for grains of all orientations side by side.", "While one sign of carrier conducts, the coefficient depends on how the relaxation time changes with energy, and not on its length. The second set of values has scattering in proportion to the density of states, which in doped crystals missed measurements by more, nearly always falling short, and sometimes had the wrong sign.", "Doping only moves the Fermi level in the static crystal's bands, which is crude at 10²¹ per cm³. Phonon drag and polarons are left out, and whether the crystal can be so doped or so heated isn't calculated.", "The remaining notes are on the crystal's structure and ground state.", "The gap in r²SCAN is typically 20 to 30% too narrow, by our tests."], "caution": "Some of these results are doubtful; see the notes after them.", "values": {"net_doping_per_cm3": [1e+18, 1e+19, 1e+20, 1e+21], "seebeck_coefficient_microvolt_per_K": {"300 K": [860, 661, 463, 265], "600 K": [907, 708, 510, 311], "900 K": [928, 729, 531, 332]}, "seebeck_coefficient_with_scattering_by_density_of_states_microvolt_per_K": {"300 K": [845, 647, 450, 261], "600 K": [922, 724, 525, 328], "900 K": [953, 754, 556, 357]}, "seebeck_coefficient_by_axis_microvolt_per_K": {"a": {"300 K": [861, 662, 464, 265], "600 K": [906, 707, 509, 310], "900 K": [926, 728, 529, 330]}, "b": {"300 K": [848, 650, 452, 255], "600 K": [903, 705, 507, 308], "900 K": [929, 731, 533, 334]}, "c": {"300 K": [868, 669, 471, 272], "600 K": [911, 713, 514, 315], "900 K": [928, 730, 532, 332]}}, "conductivity_over_relaxation_time_1e18_per_ohm_m_s": {"300 K": [0.0083, 0.083, 0.83, 8.2], "600 K": [0.008, 0.08, 0.8, 8.0], "900 K": [0.0076, 0.076, 0.76, 7.6]}, "conductivity_over_relaxation_time_by_axis_1e18_per_ohm_m_s": {"a": {"300 K": [0.012, 0.12, 1.2, 12], "600 K": [0.012, 0.12, 1.2, 12], "900 K": [0.011, 0.11, 1.1, 11]}, "b": {"300 K": [0.0059, 0.059, 0.59, 5.8], "600 K": [0.0054, 0.054, 0.54, 5.3], "900 K": [0.0051, 0.051, 0.51, 5.1]}, "c": {"300 K": [0.0067, 0.067, 0.67, 6.7], "600 K": [0.0068, 0.068, 0.68, 6.9], "900 K": [0.0066, 0.066, 0.66, 6.6]}}, "fermi_level_below_the_valence_band_top_eV": {"300 K": [-0.2, -0.14, -0.08, -0.01], "600 K": [-0.44, -0.32, -0.2, -0.08], "900 K": [-0.69, -0.51, -0.33, -0.15]}, "conductivity_mass_in_electron_masses": {"300 K": [3.4, 3.4, 3.4, 3.4], "600 K": [3.5, 3.5, 3.5, 3.5], "900 K": [3.7, 3.7, 3.7, 3.7]}, "seebeck_mass_in_electron_masses": {"300 K": [17, 17, 17, 17], "600 K": [12, 12, 12, 12], "900 K": [9.6, 9.6, 9.6, 9.4]}, "highest_power_factor_over_relaxation_time_1e10_W_per_m_K2_s": {"300 K": 58, "600 K": 77, "900 K": 84}, "doping_at_that_power_factor_per_cm3": {"300 K": 1e+21, "600 K": 1e+21, "900 K": 1e+21}, "seebeck_coefficient_at_that_power_factor_microvolt_per_K": {"300 K": 265, "600 K": 311, "900 K": 332}, "gap_of_these_bands_eV": 4.21}, "structure": {"cell": {"a": 5.965, "b": 8.44, "c": 2.987}, "sites": [["Mg", "2a", 0, 0, 0], ["Mg", "4f", 0.25, 0.25, 0.5], ["Zn", "2b", 0.5, 0, 0], ["O", "4h", 0.2452, 0, 0.5], ["O", "4i", 0, 0.2473, 0]], "relaxed_in": "r²SCAN", "starting_structure": "a calculated one from the Alexandria database"}, "ground_state": {"method": "r²SCAN", "program": "dft", "energy_above_hull_meV_per_atom": 24, "magnetic_order": "none"}, "notes_on_the_results": {"notes": ["The bands have a gap of 4.21 eV, against a gap of 4.21 eV without spin–orbit coupling.", "Within 0.3 eV of their top, the valence bands have maxima at the zone-boundary point k = (0, 1, 0.5) (one valley), at the zone-boundary point k = (0.5, 0.5, 0) (2 valleys, 0.01 eV lower) and at the zone-boundary point k = (0, 1, 0.5) (one valley, 0.02 eV lower). Here k is in the reciprocal axes of the conventional cell. Valleys with a barrier of under 15 meV between them count as one.", "The highest power factor is sought among the dopings of 10¹⁷ to 10²¹ per cm³ that give the coefficient the carriers' own sign, and leave the Fermi level within 0.5 eV of the gap. At 300, 600 and 900 K it is still rising at one of those limits."], "on_the_method": {"known_error": "In our only tests with gaps over 1 eV in r²SCAN, on three oxides and TiCoSb, whose gaps reach 2.2 eV, it fell short of all 14 measured coefficients, typically by a third."}}, "run_times": {"this_property": ["r²SCAN+SOC single point with band energies, 3 runs (8 atoms, 120 k-points): from 12 s (bands at 100 k-points) to 16 s (bands at 255 k-points) on 16 vCPUs (AMD EPYC), summing to 41 s.", "BoltzTraP2, band interpolation and Boltzmann transport (8 atoms, 8 bands, 606 irreducible k-points): 8 s on 4 vCPUs (Intel Xeon).", "BoltzTraP2, band interpolation and search for valleys (8 atoms, 8 bands, 606 irreducible k-points): 5 s on 4 vCPUs (Intel Xeon).", "Together these used 12 vCPU-minutes."]}}